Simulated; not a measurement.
{"formula": "Cu2CdSiS4", "space_group": "Pmn2_1", "property": "the band gap as a Kohn–Sham gap plus an explicit derivative discontinuity", "method": {"name": "the GLLB-SC potential, starting from the crystal as relaxed in r²SCAN", "program": "GPAW 26.7.0", "run_in": "GLLB-SC", "in_general": "Kuisma and colleagues' potential (2010) models exact exchange, and jumps when an electron is added. It runs self-consistently on the ground state's structure, in any antiferromagnetic order, without spin–orbit coupling. Against measured gaps (Tran and Blaha's list, 2017), at measured cells, ours err by 0.35 eV without bias for 29 common s–p semiconductors. They average 0.8 eV too high for 19 wide-gap insulators, and 0.9 too low for four copper(I) compounds. GPAW gives the levels and the discontinuity, and our own scripts find the band edges. Any check in JDFTx uses pseudopotentials from an atomic solver of our own, since it can't read GPAW's files."}, "values": {"band_gap_in_GLLB-SC_in_eV": 2.62, "excess_of_the_least_direct_gap_over_the_band_gap_in_GLLB-SC_in_eV": 0}, "structure": {"cell": {"a": 7.611, "b": 6.44, "c": 6.239}, "sites": [["Cu", "4b", 0.2484, 0.1752, 0], ["Cd", "2a", 0, 0.3468, 0.4969], ["Si", "2a", 0, 0.6809, 0.9934], ["S", "2a", 0, 0.359, 0.9042], ["S", "2a", 0, 0.7086, 0.3361], ["S", "4b", 0.2238, 0.8405, 0.8653]], "relaxed_in": "r²SCAN", "starting_structure": "a calculated one from the Materials Project"}, "notes_on_the_results": {"notes": ["Band gap in GLLB-SC, by GPAW, on the structure that r²SCAN gave: 2.62 eV, direct, at Γ.", "The Kohn–Sham levels lie 1.87 eV apart, and the derivative discontinuity raises the empty ones by 0.75 eV.", "Band gap in r²SCAN itself, by our DFT code in the ground state: 1.44 eV, direct, at Γ."]}, "run_times": {"this_calculation": ["GPAW, GLLB-SC ground state and band-edge search (16 atoms, 36 k-points): 5.2 min on 16 vCPUs (Intel Xeon)."]}}